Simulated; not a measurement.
{"formula": "ScVO4", "space_group": "Cmcm", "property": "point defect", "of": {"defect": "interstitial O"}, "method": {"name": "r²SCAN supercell at one k-point, searched from several starting structures in PBEsol, relaxed in VASP, given its energies by single points in our DFT code, corrected for its size, and set against HSE06's band edges", "program": "VASP 6.6.1 for the supercells' structures, with our DFT code for their energies, our DFT code for the band edges and the permittivity, and pydefect 0.10.1 for the correction", "known_error": "This sort of defect wasn't checked systematically, but donors' levels deeper than 0.1 eV were 0.4 eV from measured ones on average, and anion vacancies' 0.6 eV; formation energies were 0.5 eV off for Schottky and Frenkel pairs, nearly all in halides, and a like calculation of neutral oxygen vacancies was 0.8 eV off. All those tests but the oxygen vacancies' had VASP's energies for the supercells, and not our DFT code's. The cells weren't relaxed again in our DFT code, which would usually change the energies only slightly. A capture's relaxation and emission peak are more sensitive to that."}, "notes": ["Charges from +4 to −2 were calculated, in a supercell of 72 atoms whose images lie 9.5 Å apart. There, at one mean-value k-point, away from Γ, VASP relaxed 22 defect structures with PBEsol, and then, with r²SCAN, the best at each charge that the defect held. A relaxation stops, often at its first step in the second functional, once it is predicted to gain under 4 meV more in the first or 8 meV in the second, and that gain is counted. One that runs out of steps may have up to 50 meV left. The size correction (after Kumagai and Oba) uses a static permittivity of 12.6 to 14.8 by axis.", "The remaining notes are on the crystal's structure and ground state.", "In our tests on thirteen oxides of pentavalent V, the gap in r²SCAN was from 13% narrower than the measured one to 30% wider, and more often wider."], "caution": "Some of these results are doubtful; see the notes after them.", "values": {"host_band_gap_eV": 4.63, "stable_charges": [2, 1, 0, -2], "transition_levels": [{"charges": "+2/+1", "above_valence_band_eV": 0.21, "below_conduction_band_eV": 4.41}, {"charges": "+1/0", "above_valence_band_eV": 1.88, "below_conduction_band_eV": 2.75}, {"charges": "0/-2", "above_valence_band_eV": 2.92, "below_conduction_band_eV": 1.71}], "formation_energy_with_fermi_level_at_valence_band_top_eV": {"+3": 1.1, "+2": 0.71, "+1": 0.92, "0": 2.8, "-1": 5.92, "-2": 8.64}, "formation_energy_with_fermi_level_in_mid_gap_eV": 2.8, "growth_for_these_energies": {"favours_the_defect": "most", "chemical_potentials_from_elements_at_0_K_eV": {"O": -1.1}, "in_equilibrium_with": ["O₂ gas at 1000 K and 1 bar"]}, "opposite_growth": {"chemical_potentials_from_elements_at_0_K_eV": {"O": -2.33}, "in_equilibrium_with": ["solid Sc₂O₃ from the Materials Project", "solid V₅O₉"], "adds_to_formation_energy_eV": 1.23}, "unpaired_electrons": {"+2": 0, "+1": 1, "0": 0, "-2": 0}, "capture_of_a_carrier": {"charge_before": -2, "captures": "hole", "zero_phonon_line_eV": 2.72, "relaxation_energy_eV": 0.94, "mean_phonon_energy_meV": 64, "huang_rhys_factor": 14.7, "classical_barrier_to_nonradiative_capture_eV": 0.85, "emission_peak_if_radiative_eV": 1.78, "emission_width_at_300_K_eV": 0.63}}, "structure": {"cell": {"a": 5.682, "b": 8.43, "c": 6.518}, "sites": [["Sc", "4a", 0, 0, 0], ["V", "4c", 0, 0.3599, 0.25], ["O", "8f", 0, 0.2449, 0.0433], ["O", "8g", 0.24, 0.9752, 0.25]], "relaxed_in": "r²SCAN", "starting_structure": "a calculated one from the Open Quantum Materials Database"}, "ground_state": {"method": "r²SCAN", "program": "our DFT code", "energy_above_hull_meV_per_atom": 13, "magnetic_order": "none"}, "notes_on_the_results": {"notes": ["Aligned by the mean electrostatic potential, HSE06's valence-band top lies 0.66 eV below r²SCAN's, and its conduction-band bottom 0.56 eV above r²SCAN's, whose gap is 3.41 eV with the supercell's settings. Unless it is said below, a deep level stays put while those edges move, so its depth changes by that edge's shift.", "The formation energies and levels are from single points in our DFT code with r²SCAN, at the same k-point, on the structures that VASP relaxed: the perfect cell's and the defect's at charges of +3, +2, +1, 0, −1 and −2. The elements' energies are our DFT code's too, as the chemical potentials are. The structures, the spins, the orbitals that decide which states count and the relaxation that follows a capture are VASP's. So are r²SCAN's own gap and band edges above, and the energy by which the perfect crystal traps a carrier, which therefore compares only roughly with the energies here.", "The level (0/−2) takes more than one electron at once (negative U), and there the charge −1 lies 0.20 eV higher.", "At a charge of −2, it has 2 V at 1.94 Å, 1 Sc at 2.04 Å and 2 O at 2.32 Å. At a charge of 0, it has 1 O at 1.47 Å. At a charge of +1, with one unpaired electron and 85% of the atoms' spin on two O, it has 1 O at 1.35 Å. At a charge of +2, it has 2 O at 1.46 Å.", "From its element at 0 K, whatever else that would form, it costs 1.10 eV less.", "At a charge of −2 the defect can capture a hole from the valence-band top, which frees 2.72 eV. The atoms then move, by 2.1 amu^½ Å in mass-weighted distance, and give 0.94 eV to phonons, so the emission peaks at 1.78 eV. Of that relaxation, 0.30 eV is the correction for the cell's size, mostly for the ions' polarisation beyond it. The motion and its forces are only those within the cell. By the forces that set off that motion, the phonons' mean energy is 64 meV, and so the Huang–Rhys factor is 15. That makes the band 0.58 eV wide at half its height in the cold, and 0.63 eV at 300 K. The two states' parabolas cross 0.85 eV up, which is the classical barrier to capture without light. Any error in HSE06's gap passes into these energies. This capture is at the level (−1/−2), 2.72 eV above the valence-band top and 1.91 eV below the conduction-band bottom. That isn't among the levels above, since the state at a charge of −1 misses being stable by 0.20 eV where it comes nearest. In that state, with one unpaired electron and 63% of the atoms' spin on one O, it has 2 V at 2.06 Å, 1 Sc at 2.08 Å and 4 O at 2.19 to 2.46 Å. Stiff modes rule the phonons' mean energy, so the Huang–Rhys factor is a lower bound. The hole is taken from its band's edge, though by this method it first traps itself in this crystal, by 0.45 eV, which would lower the zero-phonon line by as much. In our tests in GaN, this method's emission peaks were 0.15 to 0.9 eV too low.", "That near the valence-band top, and at so high a charge, (+2/+1) may not lie in the gap at all, given the error of the correction for the cell's size.", "O₂ is taken as no richer than at 1000 K and 1 bar, and all else is at 0 K. With the Fermi level less than 0.31 eV below the conduction-band bottom its energy is below zero, so it would form until it had pushed the Fermi level back.", "At a charge of +3, where it isn't stable, the last carriers may be the band's own, which only so small a cell holds near the defect. The level (+2/+1) lies inside r²SCAN's own valence band, and would leave the gap if it moved with that edge to HSE06's. By this method, the last hole at a charge of +2 is bound hardly more deeply, if at all, than one that traps itself in the perfect crystal, which gains 0.45 eV with its self-interaction avoided. So it may belong or pass to the host, and that charge may not be stable. Each charge's spin was chosen at a k-point that splits degenerate levels, and in PBEsol unless another came close there, so a higher one may be the true one. Only its likeliest places were calculated, so a lower one may have been missed. Only the nearest neighbours are listed, so longer bonds may be left out. In such a compound of V, HSE06's gap may be too wide as well as too narrow, and the levels' depths err with it. The edges' error also passes into the formation energies of charged states, and of those with a shallow or localised carrier.", "The remaining notes are on the crystal's structure and ground state.", "The crystal lies 13 meV per atom above another structure of this formula, a measured one (COD 4501809) in space group I4_1/amd."]}, "run_times": {"this_property": ["Our DFT code, r²SCAN single point (12 atoms, 60 k-points): 7 s on 4 vCPUs (AMD EPYC).", "Our DFT code, HSE06 single point with band energies (12 atoms, 45 k-points, bands at 5 k-points): 53 s on 16 vCPUs (AMD EPYC).", "Our DFT code, r²SCAN single point with band energies (12 atoms, 180 k-points, bands at 4 k-points): 8 s on 4 vCPUs (AMD EPYC).", "Our DFT code, r²SCAN DFPT Γ-point phonons, permittivity and Born charges with their ground state (12 atoms, 60 k-points, further k-points of its own for the field's response): 19 s on 16 vCPUs (AMD EPYC).", "pydefect, finite-size charge corrections, 24 runs: 2 to 4 s each on 4 vCPUs, summing to 61 s.", "Our DFT code, r²SCAN single point, 7 runs (1 k-point): from 31 s (72 atoms) to 2.1 min (73 atoms, spin-polarised, charged cell) on 4 vCPUs (Intel Xeon), summing to 7.5 min.", "Its runs, timed or not, include those on the perfect crystal, and any on an element, but not those behind its hull of competing phases."]}}